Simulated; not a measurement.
{"formula": "AuInS2", "space_group": "I-42m", "property": "refractive index and optical absorption", "method": {"name": "r²SCAN+rVV10 by independent particles, moved to HSE06's gap, without excitons, local fields, phonons or spin–orbit coupling", "program": "dft", "known_error": "In our tests on 54 crystals with direct gaps over 1.2 eV, it missed the refractive index measured below the gap by 3% on average, while Abbe numbers were about a quarter too high, and absorption near the edge was often only half the measured."}, "notes": ["The onsets share the error of HSE06's gap. In our tests on 150 semiconductors to which it gave 1 to 4 eV, HSE06 missed the measured gap by 0.3 eV on average, and was up to about 1 eV too narrow in ionic ones.", "The remaining notes are on the crystal's structure and ground state.", "The gap in r²SCAN+rVV10 is typically 20 to 30% too narrow, by our tests.", "With spin–orbit coupling a gap in r²SCAN+rVV10 is usually too narrow, so it needn't be nearer the real one than the gap without."], "caution": "Some of these results are doubtful; see the notes after them.", "values": {"refractive_index_at_long_wavelengths": 2.49, "electronic_permittivity": 6.18, "refractive_index_at_589_nm": 2.64, "refractive_index_at_589_nm_by_polarisation": {"across c": 2.64, "along c": 2.63}, "birefringence_at_long_wavelengths": 0.025, "birefringence_at_589_nm": 0.007, "abbe_number": 13, "onset_of_direct_absorption_at_1_per_μm_eV": 3.36, "onset_above_band_gap_eV": 0.52, "onset_of_direct_absorption_at_10_per_μm_eV": 3.64, "direct_absorption_at_589_nm_per_μm": 0, "efficiency_of_an_ideal_solar_cell_0.5_μm_thick_by_direct_absorption_percent": 1.6}, "structure": {"cell": {"a": 5.583, "c": 12.923}, "sites": [["Au", "4e", 0, 0, 0.1105], ["In", "4d", 0, 0.5, 0.25], ["S", "8i", 0.2092, 0.2092, 0.3701]], "relaxed_in": "r²SCAN+rVV10", "starting_structure": "a calculated one from the Open Quantum Materials Database"}, "ground_state": {"method": "r²SCAN+rVV10", "program": "dft", "energy_above_hull_meV_per_atom": 60, "magnetic_order": "none"}, "notes_on_the_results": {"notes": ["Every transition is moved up by 0.65 eV, which makes the least direct gap 3.34 eV, as in HSE06. The band gap in HSE06 is 2.84 eV, and without phonons nothing is absorbed between the two.", "The transition across r²SCAN+rVV10's least direct gap, at Γ, is allowed: its Kane energy 2|p|²/m is 1.76 eV, as a mean over polarisations (2.6 across c and 0.00 along c). That is summed over the 2 transitions within about 0.03 eV of the lowest.", "The polarisations' onsets lie close together: their spread, from where one reaches 1 per μm to where all do, is 0.06 eV.", "Up to 10 eV, the mean ε₂, smoothed by 0.1 eV, has peaks of 10 at 5.0 eV and 11 at 5.6 eV.", "Sunlight (AM1.5G) offers 2.8 mA/cm² above the band gap of 2.84 eV, of which a film 500 nm thick on a mirror, with no reflection at its front, absorbs 0.7 by direct transitions. With only the radiative loss of a perfect absorber with that gap, a film's efficiency would be 1.6%. With so indirect a gap a real film also absorbs with a phonon's help, as silicon does, and could be far more efficient.", "Spin–orbit coupling, which is left out, narrows the least direct gap by 0.18 eV, and may move the onsets by as much.", "The remaining notes are on the crystal's structure and ground state.", "The crystal lies 60 meV per atom above another structure of this formula, one from OQMD in space group R-3m."]}, "run_times": {"this_property": ["HSE06 single point with band energies (8 atoms, 75 k-points, bands at 7 k-points): 27 s on 16 vCPUs (Intel Xeon).", "r²SCAN+rVV10 single point with independent-particle optics (8 atoms, 75 k-points, 82 bands, k·p interpolation between the k-points): 60 s on 4 vCPUs (Intel Xeon).", "r²SCAN+rVV10 single point with independent-particle optics (8 atoms, 75 k-points, 1 k-point for the optics, 17 empty bands): 33 s on 4 vCPUs (Intel Xeon).", "Together these used 13 vCPU-minutes."]}}